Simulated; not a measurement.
{"material": "Fm-3m VN(100) on Fm-3m PtIn₂(110)", "family": "joints between two conductors", "design": {"substrate": "PtIn2", "film": "VN", "fit": 1}, "method": "One abrupt interface between two stoichiometric slabs in vacuum, at 0 K, with the film strained to the substrate. Indices are on the axes of each space group's standard setting. Each crystal was relaxed beforehand in r²SCAN+rVV10 in VASP. The learned potential PET-MAD ranked its faces and endings, and with D3 chose the arrangement, and but for magnetic metals and some other magnets set the film's thinning and inner displacements and each slab's far face, which DFT holds as they are. r²SCAN+rVV10 in our DFT code (PAW, 480 eV, dipole correction) relaxed up to 6 Å on each side of the interface, and the same atoms of each slab alone, for up to three pairs of endings. The values are those of the pair with the highest work of separation less the cost of its two cuts, which is the potential's less what the bare slabs gain in DFT.", "check_against_measurements": {"summary": "The works were compared with published values for 30 pairs. The 6 pairs of solid elements, whose values rest on estimated surface energies, were 0.27 J/m² off (root mean square), but the 24 of a metal on a carbide, nitride or boride, mostly measured as liquid drops and then raised by 28% (the median by which the solid metals' calculated surface energies exceed their liquids' measured surface tensions), were 1.3 J/m² too high on average, and their differences hardly beat predicting none (1.15 against 1.26 J/m²). The work functions of 41 faces, nearly all of elements, were 0.31 eV off, and 0.11 eV too low on average. Works between other compounds, and the distance, are unchecked. About a fifth of the library was added after this comparison: most of its magnets, ordered alloys and semimetals, every crystal of over 24 atoms, and those with Pr, Nd or a noble gas.", "properties": {"work of separation": {"bar": "missed, with an error in a change of 1.18 J/m², against a bar of 0.45 and 1.44 for predicting no change", "least_change_taken_as_resolved": "1.45 J/m²"}, "contact potential": {"bar": "missed, with an error in a change of 0.41 eV, against a bar of 0.30 and 0.82 for predicting no change", "least_change_taken_as_resolved": "0.45 eV"}}}, "warnings": ["VN is taken to have no magnetic order, and so has no spin here, whether or not r²SCAN would give it a moment.", "Nothing tests how far the two crystals would react in time, or whether this interface could be grown. Other faces, endings or oxygen contents can give very different values."], "substrate": {"formula": "PtIn2", "space_group": "Fm-3m", "lattice_lengths_A": [6.387, 6.387, 6.387], "face": "(110)", "cells_in_the_ending": 1, "outer_planes_before_relaxing": "PtIn₂, PtIn₂ at 2.3 Å", "on_the_relaxed_bare_face": "each element's outermost atom lies at a depth of 0.0 Å for In and 0.2 Å for Pt", "bare_work_function_eV": 4.5}, "film": {"formula": "VN", "space_group": "Fm-3m", "lattice_lengths_A": [4.099, 4.099, 4.099], "face": "(100)", "cells_in_the_ending": 1, "outer_planes_before_relaxing": "VN, VN at 2.0 Å", "on_the_relaxed_bare_face": "each element's outermost atom lies at a depth of 0.0 Å for N and 0.3 Å for V", "note": "The lattice lengths are the unstrained crystal's, and the bare levels the strained film's.", "bare_work_function_eV": 3.64}, "fit": "10 cells of VN(100) on 3 of PtIn₂(110), with [01-3] along [001], in 86.5 Å² and 174 atoms; the film is strained by +4.5% and −1.5% in the plane and −0.6% along its normal", "values": {"work_of_separation_J_per_m2": 1.16, "shortest_distance_across_A": 2.32, "contact_potential_eV": -0.86}, "standard_errors": {}, "definitions": {"work_of_separation_J_per_m2": "The energy to part the interface into two relaxed slabs, with the film still strained.", "shortest_distance_across_A": "The shortest distance between an atom of the substrate and one of the film.", "contact_potential_eV": "The film's work function less the substrate's, on the bare faces that join."}, "search": ["the learned potential PET-MAD, with D3's dispersion, relaxed 32 placings, and has a work of separation of 1.35 J/m² for this one", "PtIn₂ ends, before relaxing and in one cell of its face, in PtIn₂, PtIn₂ at 2.3 Å", "VN ends, before relaxing and in one cell of its face, in VN, VN at 2.0 Å"], "other_endings": [], "bonding": "shortest distance across 2.32 Å (N–Pt, the film's atom first); contacts within 1.17 times their covalent radii and 0.7 Å of both atoms' shortest: N–Pt 1.2 per nm² at 2.32 Å, N–In 1.2 per nm² at 2.49 Å, V–Pt 4.6 per nm² at 2.72–3.00 Å, V–In 10.4 per nm² at 2.83–3.27 Å", "structure": {"cell_A": [[0.0, 6.387, 0.0], [-13.548, 0.0, 0.0], [0.0, 0.0, 38.4]], "symbols": "Pt In In Pt In In Pt In In Pt In In Pt In In Pt In In Pt In In Pt In In Pt In In Pt In In Pt In In Pt In In Pt In In Pt In In Pt In In Pt In In Pt In In Pt In In V N V N V N V N V N V N V N V N V N V N V N V N V N V N V N V N V N V N V N V N V N V N V N V N V N V N V N V N V N V N V N V N V N V N V N V N V N V N V N V N V N V N V N V N V N V N V N V N V N V N V N V N V N V N V N V N V N V N V N V N", "substrate_atoms": 54, "positions_from_the_learned_potential_A": [[-6.78, 3.19, 7.32], [-9.03, 4.73, 7.21], [-9.03, 1.64, 7.21], [-9.03, 6.38, 9.45], [-6.78, 1.58, 9.5], [-6.77, 4.8, 9.49], [-6.77, 3.19, 11.73], [-9.03, 4.79, 11.73], [-9.03, 1.6, 11.73], [-9.06, 0.03, 13.98], [-6.79, 1.61, 13.97], [-6.8, 4.83, 13.94], [-6.79, 3.26, 16.19], [-9.03, 4.87, 16.26], [-9.03, 1.63, 16.24], [-9.0, 0.14, 18.59], [-6.67, 1.68, 18.36], [-6.78, 4.89, 18.43], [-2.26, 3.19, 7.32], [-4.52, 4.73, 7.21], [-4.52, 1.64, 7.21], [-4.52, 6.38, 9.45], [-2.26, 1.58, 9.5], [-2.26, 4.8, 9.49], [-2.26, 3.19, 11.73], [-4.52, 4.79, 11.73], [-4.52, 1.6, 11.73], [-4.51, 6.39, 13.93], [-2.22, 1.58, 13.96], [-2.23, 4.78, 13.97], [-2.24, 3.14, 16.22], [-4.49, 4.74, 16.1], [-4.52, 1.64, 16.1], [-4.51, 6.38, 18.25], [-2.26, 1.52, 18.52], [-2.33, 4.72, 18.42], [-11.29, 3.19, 7.32], [-0.0, 4.73, 7.21], [-0.0, 1.64, 7.21], [-0.0, 6.38, 9.45], [-11.29, 1.58, 9.5], [-11.29, 4.8, 9.49], [-11.29, 3.19, 11.73], [-13.55, 4.79, 11.73], [-13.55, 1.6, 11.73], [-13.53, 6.37, 13.99], [-11.31, 1.62, 14.0], [-11.28, 4.78, 14.0], [-11.3, 3.2, 16.26], [-0.01, 4.78, 16.27], [-0.01, 1.52, 16.29], [-0.04, 6.29, 18.64], [-11.42, 1.6, 18.46], [-11.19, 4.84, 18.42], [-4.04, 4.49, 30.96], [-1.94, 5.15, 31.19], [-3.09, 2.63, 29.15], [-3.81, 4.54, 29.07], [-3.94, 4.5, 27.06], [-3.27, 2.59, 27.06], [-2.93, 2.57, 25.16], [-3.75, 4.49, 25.04], [-3.9, 4.44, 22.95], [-3.01, 2.61, 23.02], [-3.32, 2.6, 21.08], [-3.78, 4.48, 20.9], [-6.75, 5.77, 30.96], [-4.65, 0.04, 31.19], [-5.8, 3.91, 29.15], [-6.52, 5.81, 29.07], [-6.65, 5.78, 27.06], [-5.98, 3.87, 27.06], [-5.77, 3.82, 25.11], [-6.41, 5.78, 25.04], [-6.31, 5.78, 22.91], [-5.87, 3.82, 23.03], [-5.67, 3.86, 21.11], [-6.51, 5.75, 21.02], [-5.4, 1.94, 30.96], [-3.3, 2.59, 31.19], [-4.44, 0.08, 29.15], [-5.16, 1.98, 29.07], [-5.3, 1.95, 27.06], [-4.62, 0.03, 27.06], [-4.32, 0.05, 25.15], [-5.05, 1.95, 25.02], [-5.0, 1.98, 22.92], [-4.44, 0.02, 23.02], [-4.49, 6.31, 21.01], [-5.15, 1.92, 20.93], [-10.82, 4.49, 30.96], [-8.72, 5.15, 31.19], [-9.86, 2.63, 29.15], [-10.58, 4.54, 29.07], [-10.72, 4.5, 27.06], [-10.04, 2.59, 27.06], [-9.87, 2.53, 25.1], [-10.48, 4.52, 25.03], [-10.4, 4.59, 22.94], [-9.92, 2.57, 23.05], [-9.77, 2.61, 21.14], [-10.55, 4.46, 20.91], [-9.46, 0.66, 30.96], [-7.36, 1.31, 31.19], [-8.51, 5.19, 29.15], [-9.23, 0.7, 29.07], [-9.36, 0.67, 27.06], [-8.69, 5.14, 27.06], [-8.29, 5.11, 25.16], [-9.11, 0.65, 25.03], [-9.15, 0.66, 23.0], [-8.43, 5.13, 23.04], [-8.61, 4.98, 21.09], [-9.15, 0.63, 20.89], [-8.11, 3.22, 30.96], [-6.01, 3.87, 31.19], [-7.15, 1.36, 29.15], [-7.87, 3.26, 29.07], [-8.01, 3.23, 27.06], [-7.33, 1.31, 27.06], [-6.98, 1.36, 25.15], [-7.84, 3.19, 25.03], [-7.95, 3.13, 22.95], [-7.09, 1.29, 23.04], [-7.37, 1.32, 21.11], [-7.84, 3.2, 20.91], [-13.53, 5.77, 30.96], [-11.43, 0.04, 31.19], [-12.57, 3.91, 29.15], [-13.29, 5.81, 29.07], [-13.43, 5.78, 27.06], [-12.75, 3.87, 27.06], [-12.35, 3.84, 25.16], [-13.18, 5.76, 25.05], [-13.34, 5.71, 23.05], [-12.48, 3.88, 23.07], [-12.6, 3.83, 21.14], [-13.19, 5.81, 20.97], [-12.17, 1.94, 30.96], [-10.07, 2.59, 31.19], [-11.22, 0.08, 29.15], [-11.94, 1.98, 29.07], [-12.07, 1.95, 27.06], [-11.4, 0.03, 27.06], [-11.06, 0.12, 25.14], [-11.92, 1.93, 25.03], [-12.01, 1.93, 22.94], [-11.21, 0.04, 23.04], [-10.96, 0.02, 21.11], [-11.79, 1.95, 20.92], [-2.69, 0.66, 30.96], [-0.59, 1.31, 31.19], [-1.73, 5.19, 29.15], [-2.45, 0.7, 29.07], [-2.59, 0.67, 27.06], [-1.91, 5.14, 27.06], [-1.61, 5.19, 25.07], [-2.39, 0.66, 25.01], [-2.6, 0.69, 22.86], [-1.8, 5.15, 23.02], [-1.41, 5.11, 21.1], [-2.42, 0.67, 21.02], [-1.33, 3.22, 30.96], [-12.78, 3.87, 31.19], [-0.38, 1.36, 29.15], [-1.1, 3.26, 29.07], [-1.24, 3.23, 27.06], [-0.56, 1.31, 27.06], [-0.41, 1.25, 25.08], [-1.02, 3.23, 25.02], [-0.91, 3.31, 22.94], [-0.43, 1.3, 23.0], [-0.18, 1.49, 21.09], [-0.97, 3.25, 20.89]], "relaxed_positions_A": [[-6.78, 3.19, 7.32], [-9.03, 4.73, 7.21], [-9.03, 1.64, 7.21], [-9.03, 6.38, 9.45], [-6.78, 1.58, 9.5], [-6.77, 4.8, 9.49], [-6.77, 3.19, 11.73], [-9.03, 4.79, 11.73], [-9.03, 1.6, 11.73], [-9.05, 0.02, 13.99], [-6.79, 1.59, 13.96], [-6.8, 4.82, 13.95], [-6.79, 3.23, 16.19], [-9.05, 4.86, 16.27], [-9.03, 1.63, 16.24], [-9.02, 0.11, 18.57], [-6.68, 1.65, 18.38], [-6.79, 4.87, 18.4], [-2.26, 3.19, 7.32], [-4.52, 4.73, 7.21], [-4.52, 1.64, 7.21], [-4.52, 6.38, 9.45], [-2.26, 1.58, 9.5], [-2.26, 4.8, 9.49], [-2.26, 3.19, 11.73], [-4.52, 4.79, 11.73], [-4.52, 1.6, 11.73], [-4.5, 6.39, 13.94], [-2.22, 1.58, 13.98], [-2.23, 4.79, 13.97], [-2.22, 3.17, 16.24], [-4.49, 4.74, 16.11], [-4.51, 1.64, 16.12], [-4.52, 6.39, 18.25], [-2.28, 1.55, 18.55], [-2.34, 4.74, 18.43], [-11.29, 3.19, 7.32], [-0.0, 4.73, 7.21], [-0.0, 1.64, 7.21], [-0.0, 6.38, 9.45], [-11.29, 1.58, 9.5], [-11.29, 4.8, 9.49], [-11.29, 3.19, 11.73], [-13.55, 4.79, 11.73], [-13.55, 1.6, 11.73], [-13.54, 6.38, 14.01], [-11.31, 1.61, 14.02], [-11.29, 4.79, 14.01], [-11.3, 3.2, 16.29], [-0.01, 4.8, 16.3], [-0.01, 1.53, 16.33], [-0.02, 6.3, 18.72], [-11.39, 1.58, 18.46], [-11.21, 4.83, 18.47], [-4.04, 4.54, 30.98], [-1.95, 5.19, 31.21], [-3.09, 2.68, 29.18], [-3.81, 4.58, 29.1], [-3.95, 4.55, 27.08], [-3.27, 2.64, 27.08], [-2.97, 2.71, 25.16], [-3.79, 4.57, 25.04], [-3.95, 4.46, 22.95], [-3.06, 2.68, 23.03], [-3.43, 2.67, 21.08], [-3.82, 4.52, 20.89], [-6.75, 5.82, 30.98], [-4.66, 0.08, 31.21], [-5.8, 3.96, 29.18], [-6.52, 5.86, 29.1], [-6.66, 5.83, 27.08], [-5.98, 3.91, 27.08], [-5.83, 3.93, 25.07], [-6.45, 5.91, 25.07], [-6.41, 5.89, 22.98], [-5.94, 3.92, 23.04], [-5.79, 4.03, 21.12], [-6.6, 5.9, 20.99], [-5.4, 1.99, 30.98], [-3.3, 2.64, 31.21], [-4.45, 0.13, 29.18], [-5.16, 2.03, 29.1], [-5.3, 2.0, 27.08], [-4.62, 0.08, 27.08], [-4.37, 0.13, 25.16], [-5.09, 2.04, 25.05], [-5.07, 2.1, 22.97], [-4.51, 0.09, 22.99], [-4.61, 6.26, 20.97], [-5.23, 2.02, 20.97], [-10.82, 4.54, 30.98], [-8.72, 5.19, 31.21], [-9.87, 2.68, 29.18], [-10.58, 4.58, 29.1], [-10.72, 4.55, 27.08], [-10.04, 2.64, 27.08], [-9.97, 2.59, 25.09], [-10.54, 4.61, 25.05], [-10.48, 4.7, 22.97], [-9.98, 2.67, 23.06], [-9.78, 2.73, 21.17], [-10.56, 4.58, 20.9], [-9.46, 0.71, 30.98], [-7.37, 1.36, 31.21], [-8.51, 5.23, 29.18], [-9.23, 0.75, 29.1], [-9.37, 0.72, 27.08], [-8.69, 5.19, 27.08], [-8.31, 5.21, 25.17], [-9.16, 0.72, 25.07], [-9.26, 0.69, 23.05], [-8.49, 5.21, 23.05], [-8.56, 5.06, 21.09], [-9.19, 0.74, 20.93], [-8.11, 3.26, 30.98], [-6.01, 3.92, 31.21], [-7.16, 1.4, 29.18], [-7.87, 3.31, 29.1], [-8.01, 3.27, 27.08], [-7.33, 1.36, 27.08], [-7.02, 1.5, 25.16], [-7.88, 3.3, 25.05], [-8.03, 3.26, 22.96], [-7.2, 1.4, 23.06], [-7.41, 1.42, 21.12], [-7.85, 3.29, 20.87], [-13.53, 5.82, 30.98], [-11.43, 0.08, 31.21], [-12.58, 3.96, 29.18], [-13.29, 5.86, 29.1], [-13.43, 5.83, 27.08], [-12.75, 3.91, 27.08], [-12.4, 3.93, 25.15], [-13.24, 5.83, 25.08], [-13.41, 5.76, 23.11], [-12.53, 3.94, 23.06], [-12.61, 3.87, 21.13], [-13.26, 5.89, 20.98], [-12.17, 1.99, 30.98], [-10.08, 2.64, 31.21], [-11.22, 0.13, 29.18], [-11.94, 2.03, 29.1], [-12.08, 2.0, 27.08], [-11.4, 0.08, 27.08], [-11.12, 0.23, 25.15], [-11.98, 2.02, 25.04], [-12.07, 1.97, 22.93], [-11.32, 0.13, 23.06], [-11.01, 0.16, 21.12], [-11.81, 2.03, 20.87], [-2.69, 0.71, 30.98], [-0.59, 1.36, 31.21], [-1.74, 5.23, 29.18], [-2.45, 0.75, 29.1], [-2.59, 0.72, 27.08], [-1.92, 5.19, 27.08], [-1.69, 5.3, 25.07], [-2.47, 0.76, 25.03], [-2.69, 0.76, 22.85], [-1.88, 5.27, 23.03], [-1.46, 5.17, 21.09], [-2.48, 0.75, 21.01], [-1.34, 3.26, 30.98], [-12.78, 3.92, 31.21], [-0.38, 1.4, 29.18], [-1.1, 3.31, 29.1], [-1.24, 3.27, 27.08], [-0.56, 1.36, 27.08], [-0.53, 1.3, 25.07], [-1.07, 3.33, 25.05], [-0.99, 3.45, 22.98], [-0.46, 1.4, 23.02], [-0.24, 1.58, 21.1], [-1.01, 3.33, 20.9]], "largest_force_eV_per_A": 0.073}, "run_times": ["structure search with the learned potential PET-MAD and D3 (174 atoms): 304 s on 16 vCPUs (AMD EPYC).", "r²SCAN+rVV10 relaxation of a slab in our DFT code, 3 runs (54 to 174 atoms): 95 to 1,752 s each on 16 vCPUs (AMD EPYC, Intel Xeon).", "r²SCAN+rVV10 single point of a slab in our DFT code (174 atoms): 314 s on 60 vCPUs (Intel Xeon).", "r²SCAN+rVV10 single point of a slab in our DFT code, 2 runs (54 to 120 atoms): 160 to 170 s each on 16 vCPUs (Intel Xeon)."]}